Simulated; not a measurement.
{"title": "F₂ breaking the Si–Si back bond of (*Si)₂SiF₂, on Si(100)-(2×1), with one F on each dimer atom (after 1 F₂)", "sort": "cleavage of a back bond", "process": "chemical etching, by neutral molecules or atoms in a vacuum, with no ions, light or solvent", "equation": "(*Si)₂SiF₂ + F₂(g) → (*Si)SiF₃ + *SiF", "notation": "A star marks an atom that is bound to the rest of the solid, a dot a dangling bond, and (g) one molecule or atom in the gas.", "surface": "Si(100)-(2×1), with one F on each dimer atom. The surface had already been through (*Si)₂(*SiF)SiF + F₂(g) → (*Si)₂SiF₂ + *SiF₂. Each earlier step gave the lowest such product that a search found, whatever its barrier.", "molecules": ["F₂, fluorine"], "series": [{"series": "A molecule breaks one of a surface atom's bonds (the proton's relay: none; the surface: Si(100)-(2×1), with one F on each dimer atom; the site: 1; the bond: to *Si (a back bond); the atom's end groups: F₂; the atom's bonds to the solid: 2; the earlier steps: 1 × F₂)", "what_changes": "the etchant", "here": "F₂"}, {"series": "A molecule breaks one of a surface atom's bonds (the etchant: F₂; the proton's relay: none; the surface: Si(100)-(2×1), with one F on each dimer atom; the site: 1; the bond: to *Si (a back bond); the atom's end groups: F₂; the atom's bonds to the solid: 2; the earlier steps: 1 × F₂)", "what_changes": "the reacting element", "here": "Si"}, {"series": "A molecule breaks one of a surface atom's bonds (the etchant: F₂; the proton's relay: none; the surface: Si(100)-(2×1), with one F on each dimer atom; the site: 1; the atom's end groups: F₂; the atom's bonds to the solid: 2; the earlier steps: 1 × F₂; the kind of bond: one to the solid)", "what_changes": "the atom's replaced neighbours, and where an atom has unlike bonds the one that breaks", "here": "none, bond to *Si (a back bond)"}, {"series": "A molecule breaks one of a surface atom's bonds (the etchant: F₂; the proton's relay: none; the atom's end groups: F₂; the atom's bonds to the solid: 2; the earlier steps: 1 × F₂; the kind of bond: one to the solid)", "what_changes": "the surface and its site, and where an atom has unlike bonds the one that breaks", "here": "Si(100)-(2×1), with one F on each dimer atom; site 1; (*Si)₂SiF₂; bond to *Si (a back bond)"}, {"series": "A molecule breaks one of a surface atom's bonds (the etchant: F₂; the proton's relay: none; the surface: Si(100)-(2×1), with one F on each dimer atom; the site: 1; the atom's end groups at first: F; the kind of bond: one to the solid; the earlier steps' gas: F₂)", "what_changes": "the number of earlier steps on that atom, and where an atom has unlike bonds the one that breaks", "here": "1, (*Si)₂SiF₂, bond to *Si (a back bond)"}, {"series": "A molecule breaks one of a surface atom's bonds (the etchant: X₂; the proton's relay: none; the surface: Si(100)-(2×1), with one X on each dimer atom; the site: 1; the bond: to *Si (a back bond); the atom's end groups: X₂; the atom's bonds to the solid: 2; the earlier steps: 1 × X₂)", "what_changes": "the halogen X", "here": "F"}], "method": {"slab": "The slab was cut from the bulk crystal, with 7 atomic layers and an H-capped back. The lowest 2 layers and their H are held. For this record DFT relaxed all but the 32 held atoms of the slab's 82 (Si₅₆H₁₆F₁₀), in a periodic cell of 10.87 by 10.87 Å at 90° (1.18 nm²) that is 22.5 Å high.", "dft": "Plane-wave PAW DFT, with a cutoff of 570 eV (around which the plane waves fade out), a 2×2 mesh of k-points shifted from Γ by 0.5 and 0.5 of a step, Gaussian smearing of 0.01 eV and a dipole correction. Each gas is one molecule in a box, at the same cutoff. Structures were converged on r²SCAN+rVV10's own forces, to 0.03 eV/Å unless a doubt says otherwise, by our optimiser, in which a learned potential only chooses the next point. Each energy is then a single point with a search for lower electronic states, magnetic ones included. The values in HSE06-D3(BJ), rev-vdW-DF2, RPBE and ωB97M-V are such single points on r²SCAN+rVV10's structures, and not those methods' own minima or saddles. RPBE has no dispersion term, so can put a state that dispersion binds, as it does a large adsorbed molecule, far too high. The values on a finer k-mesh are single points on the same structures.", "search": "Paths were searched with the potential PET-MAD (PET-MAD-S 1.6, learned from r²SCAN without spin), with D3(BJ) added. From 2 choices of reacting atoms it relaxed 80 poses with the bonds half made, tried to climb from 16 of them to saddles, and drove the bonds from 26 other starts, and found 0 paths. A path, or another reaction altogether, may exist. Beside those counts, a second search from 40 new starts, with another learned potential, offered DFT no further path. Paths that begin after some other reaction were refused. That was so for 11 of the first search's tries, so another reaction may come first. Products with no other broken bond were also sought from every side of the bond. In a further try DFT led the etchant to the bond along 1 open line, which PET-MAD had helped to choose. On a line, one of the etchant's atoms was held near points 0.2 Å apart while the rest relaxed roughly, and was then let go. Saddles were sought freely from the humps of any line that ended as asked. Of 1 start, 1 gave the step's new bonds with no other change, and none took the etchant to another atom or bond. On 1 line of the former, the saddle that was found led elsewhere. That gave no whole path that could be used.", "zero_point_terms": "They are harmonic, from the vibrations of 12 atoms at and around the reacting bonds, with all the others held.", "warnings": "The optimiser's points go through the program's interface for dynamics, which can warn of a trajectory's energy whenever the search jumps to an unrelated structure. A real change of electronic state at a given structure shows against its single point, and is then listed as a doubt."}, "known_errors": ["Where 17 saddles from the same search were set against experiments, mostly for small molecules on silicon and metals, r²SCAN+rVV10's energy from the gas was off by 0.38 eV on average (70% of their mean size), and too low in 16. Against seven measured activation energies of eliminations from silanes, halodisilanes and germanes in the gas, r²SCAN+rVV10 with zero-point terms was off by 0.18 eV on average (8%), and missed our mark on the changes between like reactions (0.28 eV off, or about 100% of their mean size). On those molecules ωB97M-V (7%) and CCSD(T) (5%) met our marks. The highest step of one atom's removal didn't predict the measured activation energies of eight whole etches of Si and SiO₂, and missed our mark. Three of those, all by halogens or their atoms, had a stage for which no path to a stable product was found, and the other five were off by 0.8 eV on average (about 80%).", "In a random 44 steps with a whole barrier, a harder search from another seed moved that by a mean 0.04 eV (3%), and lowered no highest saddle by over 0.05 eV, but in two it found only a barrier 0.3 or 0.5 eV (5 or 48%) higher. Of eight with a partial or stray path, it lowered one by 1.05 eV (75% of those barriers' mean). Of 11 with no barrier, it gave a saddle in one. ", "Energies are electronic ones, extrapolated to no smearing, with no zero-point, thermal or entropy terms and no spin–orbit coupling. They hold for this slab and coverage, and the slab's size wasn't varied for this case.", "A surface that earlier steps prepared may not be in its lowest form. "], "doubts": ["In this step both of the molecule's halves form new bonds. A step in which one atom is taken and the rest escapes as a radical wasn't searched, and may be easier."], "reacting_bonds": {"mechanism_searched": "The reacting Si atom gains F, and the Si atom from which it parts gains F.", "where_the_product's_search_began": "directly", "bonds_to_form": ["Si49–F83", "Si48–F84"], "bonds_to_break": ["F83–F84", "Si49–Si48"]}, "outcome": "No path for this step was found, so the barrier is unknown. The search ended thus: “The search with the potential found no path.” The product is the lowest that a separate search with the potential found, relaxed by DFT. That was the first search's, and a lower one was then found. One line along which DFT led the etchant did end with the step's bonds made and parted, though it gave no saddle that leads there. In r²SCAN+rVV10 its rough points rose by up to 0.27 eV, and its top lay at +0.16 eV from the reactants apart. So from that line's start the barrier is probably no higher than that rise.", "values": [{"quantity": "barrier", "definition": "No path was found.", "eV": null}, {"quantity": "reaction energy", "definition": "The energy of the surface after the step less that of the reactants apart. It's negative where the step releases energy.", "eV": {"r²SCAN+rVV10": -7.54, "HSE06-D3(BJ)": -7.19, "rev-vdW-DF2": -7.06, "RPBE": -6.3, "ωB97M-V": -7.68, "r²SCAN+rVV10 on a finer k-mesh": -7.54}, "agreement": "The slab's 4 methods with dispersion agree on the sign, and span 0.62 eV, or 8% of r²SCAN+rVV10's value. RPBE, without dispersion, has the same sign as r²SCAN+rVV10.", "zero_point_term_to_add_eV": {"r²SCAN+rVV10": 0.08}}, {"quantity": "reaction energy to the lowest product found", "definition": "The same equation's energy, to the lowest product of a separate search over sites and conformers, which a learned potential proposed and DFT relaxed. No path to that product was calculated. This case's series take this value. Its route or site: directly. In it Si48 is bonded to F84, Si36, Si56 and Si33; Si49 is bonded to F83, F81, F73 and Si41; F83 is bonded to Si49; F84 is bonded to Si48.", "eV": {"r²SCAN+rVV10": -7.9, "HSE06-D3(BJ)": -7.57, "rev-vdW-DF2": -7.42, "RPBE": -6.73, "ωB97M-V": -8.0, "r²SCAN+rVV10 on a finer k-mesh": -7.9}, "agreement": "The slab's 4 methods with dispersion agree on the sign, and span 0.58 eV, or 7% of r²SCAN+rVV10's value. RPBE, without dispersion, has the same sign as r²SCAN+rVV10."}], "states": {"about": "All of these are r²SCAN+rVV10's, unless a key names another method. An atom's number is its place in the cell, and a bonded neighbour is any atom within about 1.3 times the sum of the covalent radii, which at a saddle can be a mere contact. Energies count from the surface before the step, with any arriving gas far away. Bader's charges are left out where their basins were doubtful, and on a slab with covalent bonds between like atoms, where their signs can mislead. Löwdin's are on another scale, and are too positive by the electrons that their orbitals miss, as their mean shows. A slab's gap and edges are those of the whole thin slab at its k-points, surface states and underside included, so they aren't the material's own. Those points omit Γ, so they can overstate even the slab's gap, and serve only to compare states. Where a molecule has no bound empty level, its LUMO is a state of its box. The dipole is the whole cell's, and is positive where its positive end is on top.", "in_order": [{"state": "the surface before the step", "is": "a minimum", "lengths_Å": {"Si49–Si48": 2.35}, "bonded_neighbours_Å": {"Si48": "Si49 2.35, Si36 2.35, Si56 2.36, Si33 2.37", "Si49": "F81 1.58, F73 1.60, Si48 2.35, Si41 2.35"}, "loewdin_charges_e": {"Si48": -0.11, "Si49": 1.25, "mean of all atoms": 0.04}, "gap_eV": {"r²SCAN+rVV10": 1.44, "HSE06-D3(BJ)": 1.9}, "band_edges_from_the_vacuum_eV": {"r²SCAN+rVV10": {"highest_filled": -6.73, "lowest_empty": -5.29}, "HSE06-D3(BJ)": {"highest_filled": -7.11, "lowest_empty": -5.21}}, "dipole_e_Å": -1.02}, {"state": "the arriving gas", "is": "a molecule of F₂", "lengths_Å": {"F83–F84": 1.4}, "bonded_neighbours_Å": {"F83": "F84 1.40", "F84": "F83 1.40"}, "loewdin_charges_e": {"F83": 0.02, "F84": 0.02, "mean of all atoms": 0.02}, "homo_lumo_gap_eV": {"r²SCAN+rVV10": 4.73, "HSE06-D3(BJ)": 7.19}}, {"state": "the surface after the step", "is": "a minimum", "energy_eV": -7.54, "lengths_Å": {"Si49–F83": 1.6, "Si48–F84": 1.65, "F83–F84": 2.39, "Si49–Si48": 3.62}, "bonded_neighbours_Å": {"Si48": "F84 1.65, Si33 2.32, Si56 2.36, Si36 2.38", "Si49": "F73 1.57, F81 1.59, F83 1.60, Si41 2.35", "F83": "Si49 1.60", "F84": "Si48 1.65"}, "loewdin_charges_e": {"Si48": 0.59, "Si49": 1.69, "F83": -0.47, "F84": -0.46, "mean of all atoms": 0.05}, "gap_eV": {"r²SCAN+rVV10": 1.62, "HSE06-D3(BJ)": 2.07}, "band_edges_from_the_vacuum_eV": {"r²SCAN+rVV10": {"highest_filled": -6.84, "lowest_empty": -5.22}, "HSE06-D3(BJ)": {"highest_filled": -7.22, "lowest_empty": -5.15}}, "dipole_e_Å": -1.06}]}, "structures": {"about": "Positions in Å of the reacting groups and the atoms that hold them, with the vacuum along +z. The minima and saddles are r²SCAN+rVV10's. The slab is periodic in its plane, so two bonded atoms may be printed a cell apart.", "the surface before the step": "Si33 -0.03 5.43 12.44; Si36 2.75 2.75 12.30; Si41 4.14 6.78 13.72; Si48 1.37 4.01 13.72; Si49 2.58 5.57 14.99; Si56 0.49 2.20 14.95; F73 1.50 6.65 15.45; F81 3.16 4.99 16.34", "the surface after the step": "Si33 -0.13 5.41 12.30; Si36 2.76 2.81 12.36; Si41 4.23 6.81 13.80; Si48 1.18 4.04 13.64; Si49 3.67 5.61 15.74; Si56 0.48 2.21 14.95; F73 2.65 6.28 16.72; F81 5.05 5.57 16.53; F83 3.37 4.05 15.59; F84 1.64 5.34 14.56"}, "run_times": ["search for the lowest product with the learned potential PET-MAD and D3(BJ), 2 runs (82 to 84 atoms): 171 to 282 s each on 16 vCPUs (AMD EPYC).", "r²SCAN+rVV10 relaxation, with the learned potential PET-MAD choosing the steps, 10 runs (80 to 84 atoms): 30 to 184 s each on 16 vCPUs (AMD EPYC, Intel Xeon).", "r²SCAN+rVV10 single point, with a search for lower electronic states, 17 runs (80 to 84 atoms): 46 to 254 s each on 16 vCPUs (AMD EPYC, Intel Xeon).", "r²SCAN+rVV10 relaxation of a molecule in the DFT code, with the learned potential PET-MAD choosing the steps (2 atoms): 16 s on 8 vCPUs (AMD EPYC).", "r²SCAN+rVV10 single point of a molecule in the DFT code, with a search for lower electronic states, 2 runs (2 atoms): 15 to 18 s each on 8 vCPUs (AMD EPYC).", "relaxations with the learned potential PET-MAD and D3(BJ) (82 atoms): 104 s on 8 vCPUs (Intel Xeon).", "search for the step's paths with the learned potential PET-MAD and D3(BJ), 2 runs (84 atoms): 481 to 3,188 s each on 16 vCPUs (Intel Xeon).", "starts for a second search with the learned potential PET-MAD and D3(BJ), 2 runs (84 atoms): 292 to 299 s each on 8 vCPUs (AMD EPYC).", "searches for saddles and their ends with a learned potential, and not DFT, 2 runs (84 atoms): 54 to 90 s each on one shared H100.", "rev-vdW-DF2 single point of a molecule in the DFT code, with a search for lower electronic states (2 atoms): 8 s on 8 vCPUs (AMD EPYC).", "RPBE single point of a molecule in the DFT code, with a search for lower electronic states (2 atoms): 5 s on 8 vCPUs (AMD EPYC).", "HSE06-D3(BJ) single point of a molecule in the DFT code, with a search for lower electronic states (2 atoms): 14 s on 8 vCPUs (AMD EPYC).", "ωB97M-V single point of a molecule in the DFT code, with a search for lower electronic states (2 atoms): 33 s on 8 vCPUs (AMD EPYC).", "rev-vdW-DF2 single point, with a search for lower electronic states, 4 runs (82 to 84 atoms): 32 to 41 s each on 16 vCPUs (AMD EPYC).", "RPBE single point, with a search for lower electronic states, 4 runs (82 to 84 atoms): 26 to 77 s each on 16 vCPUs (AMD EPYC, Intel Xeon).", "HSE06-D3(BJ) single point, with a search for lower electronic states, 3 runs (82 to 84 atoms): 19 to 24 s each on one H200.", "ωB97M-V single point, with a search for lower electronic states, 2 runs (82 to 84 atoms): 31 to 35 s each on one H200.", "r²SCAN+rVV10 force constants by finite differences in the DFT code, 6 runs (82 to 84 atoms): 793 to 1,028 s each on 16 vCPUs (AMD EPYC 9755, Intel Xeon 6975P-C).", "r²SCAN+rVV10 force constants by finite differences in the DFT code (2 atoms): 20 s on 8 vCPUs (AMD EPYC).", "r²SCAN+rVV10 search for saddles and their ends in the DFT code, with the learned potential PET-MAD choosing the steps (84 atoms): 2,260 s on 16 vCPUs (Intel Xeon).", "rev-vdW-DF2 single points on 3 structures in the DFT code, with a search for lower electronic states (84 atoms): 301 s on 16 vCPUs (Intel Xeon).", "RPBE single points on 3 structures in the DFT code, with a search for lower electronic states (84 atoms): 192 s on 16 vCPUs (AMD EPYC).", "HSE06-D3(BJ) single points on 3 structures in the DFT code, with a search for lower electronic states (84 atoms): 45 s on one H200.", "r²SCAN+rVV10 single points on 3 structures in the DFT code, with a search for lower electronic states (84 atoms): 822 s on 16 vCPUs (AMD EPYC).", "search for open lines to the bond with the learned potential PET-MAD and D3(BJ) (84 atoms): 565 s on 16 vCPUs (AMD EPYC).", "r²SCAN+rVV10 search for a direct attack in the DFT code, with the learned potential PET-MAD choosing the steps (84 atoms): 2,085 s on 16 vCPUs (Intel Xeon).", "search for an intact product with the learned potential PET-MAD and D3(BJ) (84 atoms): 281 s on 16 vCPUs (AMD EPYC).", "HSE06-D3(BJ) single point, with a search for lower electronic states (84 atoms): 405 s on 16 vCPUs (Intel Xeon).", "ωB97M-V single point, with a search for lower electronic states (84 atoms): 2,448 s on 16 vCPUs (Intel Xeon)."]}